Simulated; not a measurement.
{"formula": "Np2AmO6", "space_group": "P-3m1", "property": "relaxed structure and formation energy", "method": {"name": "r²SCAN", "program": "dft", "known_error": "On compounds of Pa to Cm in our tests, with or without rVV10, it missed over 50 measured formation enthalpies by 0.07 to 0.08 eV per atom and 147 volumes by 2.2% on average."}, "notes": ["DFT took every step of the relaxation. No distortion of lower symmetry was looked for, except any that an order of spins or orbitals brings, so the crystal may be unstable against one.", "The values with spin–orbit coupling rest on a further run, with no atom moved and the spins started along c. All the others leave it out. With Pa to Cm we haven't tested the coupling's effect on the formation energy against measurement, and it can differ much between functionals and between programs.", "The hull is built from a list of measured and predicted phases of these elements, in the same method. Most of those were relaxed by a learned potential and then loosely by DFT, which in a few left the potential's cell as it was.", "In our tests the cohesive energies of Th to Cm missed by up to 1 eV per atom.", "The density takes Am's mass number as 243.", "The states at the Fermi level are averaged over about 0.1 eV.", "A label such as O1 counts that element's sites, in the structure's order.", "Nearly all the compounds of Am from which the hull is built are copies of like elements' compounds, so a missing competing phase is likelier than usual.", "A partly filled 5f shell has several states in r²SCAN, and a calculation can end in one that is up to 0.1 eV per atom above the lowest, with another gap and another ranking of the magnetic orders. In our tests against measurement, r²SCAN bound trivalent americium too weakly, by about 0.8 eV for each Am atom, and tetravalent by 0.4. So it can make americium divalent where it really isn't.", "The moments on neptunium and americium are the spins alone, without the orbital moment, which opposes the spin and is usually as large or larger. The real moments on neptunium and americium, and their order, may be quite different, or they may vanish.", "r²SCAN can give a metal moments that are too large, or that the real one lacks, and can choose the wrong order."], "structure": {"cell": {"a": 3.842, "c": 9.274}, "sites": [["Np", "2d", "1/3", "2/3", 0.3326], ["Am", "1a", 0, 0, 0], ["O", "2c", 0, 0, 0.2592], ["O", "2d", "1/3", "2/3", 0.0915], ["O", "2d", "1/3", "2/3", 0.581]], "relaxed_in": "r²SCAN", "before_relaxation": {"source": "a guess, made by putting other elements into another crystal's structure, with its cell estimated from like compounds, by learned potentials and a fit to DFT's volumes", "space_group": "P-3m1", "cell": {"a": 3.803, "c": 9.296}, "sites": [["Np", "2d", "1/3", "2/3", 0.3337], ["Am", "1a", 0, 0, 0], ["O", "2c", 0, 0, 0.2529], ["O", "2d", "1/3", "2/3", 0.0851], ["O", "2d", "1/3", "2/3", 0.5834]]}}, "values": {"formation_energy_eV_per_atom": -3.513, "energy_above_hull_meV_per_atom": 4, "cohesive_energy_eV_per_atom": 6.63, "band_gap_eV": 0.0, "states_at_fermi_level_per_eV_per_atom": 0.82, "unenhanced_sommerfeld_coefficient_mJ_per_K2_per_mol_of_atoms": 1.93, "density_g_per_cm3": 11.39, "volume_Å3_per_atom": 13.17, "magnetic_order": "ferromagnetic", "kind_of_order_is_decided_in_this_method": true, "net_moment_μB_per_formula_unit": 11.0, "formation_energy_with_spin_orbit_eV_per_atom": -3.55, "band_gap_with_spin_orbit_eV": 0.0, "states_at_fermi_level_with_spin_orbit_per_eV_per_atom": 0.81, "dimensions_of_bonding": 3, "is_polar": false, "nearest_neighbours_Å": {"Np–O": 2.24, "Am–O": 2.37}, "neighbours": {"Np": "8 O at 2.24 to 2.36 Å [NpO₈ cube]", "Am": "8 O (6 at 2.37 and 2 at 2.40 Å) [AmO₈ cube]", "O1": "3 Np at 2.32 Å and 1 Am at 2.40 Å", "O2": "1 Np at 2.24 Å and 3 Am at 2.37 Å", "O3": "4 Np (1 at 2.30 and 3 at 2.36 Å)"}, "shortest_distances_of_other_pairs_Å": {"Np–Am": 3.8, "Np–Np": 3.82, "Am–Am": 3.84}, "lowest_mixture_of_other_formulas": [{"formula": "Np3AmO8", "space_group": "Cmmm", "share_of_atoms": 0.667, "formation_energy_eV_per_atom": -3.562, "structure_is_by_analogy": true}, {"formula": "NpAmO4", "space_group": "P4/mmm", "share_of_atoms": 0.333, "formation_energy_eV_per_atom": -3.427, "structure_is_by_analogy": true}], "energy_above_that_mixture_meV_per_atom": 4}, "notes_on_the_results": {"notes": ["Through its 8 O, Np shares edges with 9 Np and 3 Am. Through its 8 O, Am shares edges with 6 Np and 6 Am.", "The formation energy is relative to α-Np, distorted double hcp Am (antiferromagnetic in r²SCAN, unlike the real metal) and O₂ molecules.", "Another structure of this formula, one built by analogy in space group Immm, lies 3 meV per atom below the crystal, which counts as a tie, and has nearly the same volume.", "The relaxed crystal is itself among the listed phases, one built by analogy with a form of CeTh₂O₆.", "Neptunium and americium have no stable isotopes, so this crystal is radioactive.", "r²SCAN puts the filled 5f levels of neptunium and americium too high and the empty ones too low, which can close a gap, and then makes its magnetic order unreliable. Such salts are usually insulators, so the real crystal may well have a gap."]}, "run_times": {"relaxation_and_ground_state": ["r²SCAN single point, 11 runs (spin-polarised): from 23 s (9 atoms, 72 k-points) to 1.7 min (9 atoms, 243 k-points, light settings) on 4 vCPUs, summing to 13 min.", "r²SCAN single point, 7 runs (spin-polarised): from 29 s (9 atoms, 882 k-points) to 70 s (36 atoms, 144 k-points, light settings) on 16 vCPUs (AMD EPYC), summing to 5.4 min.", "r²SCAN relaxation, 2 runs (spin-polarised): 69 s (9 atoms, 400 k-points, 8 steps) and 2.0 min (18 atoms, 441 k-points, 7 steps) on 16 vCPUs (AMD EPYC).", "r²SCAN single point with band energies, 3 runs (9 atoms, 882 k-points, spin-polarised): from 26 s (bands at 80 k-points) to 39 s (bands at 235 k-points) on 16 vCPUs (AMD EPYC), summing to 1.7 min.", "r²SCAN single point with density of states (9 atoms, 243 k-points, 1,944-point k-mesh for the density of states, spin-polarised): 17 s on 16 vCPUs (AMD EPYC).", "r²SCAN+SOC single point with density of states (9 atoms, 243 k-points, 1,944-point k-mesh for the density of states): 85 s on 16 vCPUs (AMD EPYC).", "Together these used 4.0 vCPU-hours."]}}